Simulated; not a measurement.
{"formula": "FrAgCu2Cl4", "space_group": "I222", "property": "electric field gradients and quadrupole couplings", "method": {"name": "r²SCAN+rVV10", "program": "dft", "known_error": "In our tests on 74 crystals, 83 quadrupole couplings of various elements lay typically 10% from the measured ones, and within 25% four times in five, though small ones can be far off."}, "notes": ["The gradients are for atoms at rest. Vzz is the tensor's principal value of largest size. A coupling is the size of eQVzz/h, for the isotope's tabulated quadrupole moment Q (Stone, IAEA, INDC(NDS)-0833, 2021).", "We haven't compared a gradient at Fr with measurement, so the known error doesn't cover it.", "The values leave out spin–orbit coupling.", "The remaining notes are on the crystal's structure and ground state.", "Nearly all the compounds of Fr from which the hull is built are copies of like elements' compounds, so a missing competing phase is likelier than usual.", "r²SCAN binds monovalent Cu in halides too weakly against divalent Cu and the metal, by 0.3 to 0.5 eV for each Cu atom in our tests against measurement. So it makes the real CuCl, CuBr and CuI unstable, and halides with less Cu too stable.", "r²SCAN+rVV10 puts Cu's and Ag's filled d levels too high, so such a compound's gap is typically 1 to 2 eV too narrow, and can close."], "caution": "Some of these results are doubtful; see the notes after them.", "structure": {"cell": {"a": 6.297, "b": 8.328, "c": 8.712}, "sites": [["Fr", "2a", 0, 0, 0], ["Ag", "2c", 0, 0, 0.5], ["Cu", "4j", 0, 0.5, 0.1493], ["Cl", "8k", 0.2493, 0.3306, 0.8264]], "relaxed_in": "r²SCAN+rVV10", "starting_structure": "a guess, made by putting other elements into another crystal's structure, with its cell estimated from like compounds, by learned potentials and a fit to DFT's volumes"}, "values": {"sites": {"Fr": {"Vzz_1e21_V_per_m2": 15.5, "asymmetry": 0.09}, "Ag": {"Vzz_1e21_V_per_m2": 1.35, "asymmetry": 0.52}, "Cu": {"Vzz_1e21_V_per_m2": -8.12, "asymmetry": 0.07, "Vzz_axis": "towards a neighbouring Cl", "isotope": "63Cu", "quadrupole_coupling_size_MHz": 43.2, "highest_NQR_line_MHz": 21.6}, "Cl": {"Vzz_1e21_V_per_m2": -7.99, "asymmetry": 0.94, "isotope": "35Cl", "quadrupole_coupling_size_MHz": 15.8, "highest_NQR_line_MHz": 8.97}}}, "ground_state": {"method": "r²SCAN+rVV10", "program": "dft", "energy_above_hull_meV_per_atom": 61, "magnetic_order": "none"}, "notes_on_the_results": {"notes": ["Among the atoms of Cu, Vzz lies along 2 different directions.", "By Löwdin's projections, Cu's d orbitals hold 9.79 electrons, and dxy + dx²−y² − (dxz + dyz)/2 − dz² is +0.17, with z along the axis of Vzz. These counts move charge from anions to cations, so they compare only between sites with like neighbours, and to about 0.03 electron. A positive imbalance makes Vzz more positive, but uneven p orbitals, which aren't counted, often outweigh it.", "Where the asymmetry is near 1, Vzz's sign and axis say little."]}, "run_times": {"this_property": ["r²SCAN+rVV10 single point with electric field gradients (8 atoms, 192 k-points): 54 s on 4 vCPUs (Intel Xeon).", "r²SCAN+rVV10 single point (8 atoms, 192 k-points): 68 s on 4 vCPUs (Intel Xeon).", "Together these used 8.1 vCPU-minutes."]}}